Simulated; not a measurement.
{"property": "core-level binding energies and their shifts (XPS)", "surface": "bare rutile TiO₂(110)", "species": "What this step leaves on the surface.", "step": "Dissociative adsorption, on bare rutile TiO₂(110): H₂ dissociates at a bond to H", "equation": "H₂ → H* + H*", "notation": "A star marks what is bound to the surface.", "molecules": ["H₂, hydrogen"], "structure_from": "r²SCAN+rVV10 in our DFT code relaxed it, after a search with a learned potential. Nothing here shows that the step occurs, and the product may have lower forms.", "series": ["Core levels after a step on several surfaces: H₂ dissociates at a bond to H, changing the surface", "Core levels after a step on bare rutile TiO₂(110): HY dissociates at a bond to H, changing the molecule HY"], "slab": "The slab was cut from the bulk crystal, with 3 trilayers, of which the lowest is held. Its back has split water, which stands in for the crystal below. Here its cell has 78 O, 36 Ti and 14 H in all, on 1.15 nm², which makes 0.87 of the added species per nm². Binding on this face swings with the number of layers. On the bare slab, split water is bound about 0.1 eV (8%) more strongly than the mean for six and seven layers, and NH₃ within 2% of it. The slab's highest filled level lies in its lower half, about 0.3 eV inside the upper half's gap.", "definition": "A binding energy is the energy that takes one electron out of that atom's core shell, with the other electrons relaxed and the nuclei held, as in the main line of an X-ray photoelectron spectrum (XPS). It counts from the clean face's vacuum level, with the substrate's own lines held where they are on the clean face, as spectra are aligned in practice. A measured spectrum counts from the sample's Fermi level, and so lies several eV lower, so it's the distances between the lines here, the substrate's included, that compare with one. A shift is this line less the other, so that a positive one is a higher binding energy. Its initial-state part is the change in the depth of the shell's Kohn–Sham level without a hole, and its final-state part is the rest, which is negative where the hole is better screened. Satellites, multiplets and vibrations are left out.", "method": "Plane-wave PAW DFT in VASP 6.6.1, in r²SCAN, HSE06 and PBEsol, all on that one structure, with a cutoff of 450 eV, real-space projectors, Gaussian smearing of 0.05 eV, a shifted 2×2 mesh, and the Coulomb kernel cut off across the vacuum. The PAW files are O, Ti_sv and H. Each energy is the difference of two self-consistent total energies, with and without the hole (ΔSCF). The hole is spherical and has no spin, and the rest of the core is frozen. The runs have no spin. The electron leaves the slab. Our own classical correction turns the thin slab, with a hole in every cell, into a thick solid with one hole. It treats the hole as a charge in a layered dielectric (after Komsa and Pasquarello, Phys. Rev. Lett. 110, 095505, 2013), whose permittivity is the slab's own answer to a field in r²SCAN. With a hole the bands' fillings are held, with few or no empty bands, so VASP's warnings of too few bands and of their order are expected. The energy is minimised until a step gains under 3 meV, or for at most 16 steps (twice, if those still gain over 30), in PBEsol from the ground state's orbitals, and then in each other functional from the last one's. That aims at the state which grows out of the ground state, though where the hole pulls an empty level down, electrons can drift into it. HSE06 took one point of that mesh, plus r²SCAN's change from there to the whole mesh. Charges are Bader's, from critic2, and count the hole's own. They're only a rough guide to a shift, since a hole makes its atom's basin swell, and the border between two atoms of one element moves easily. So a species' gain of Bader electrons overstates what the hole draws from the slab, most of all where its atom is bonded to the surface. A bond here is a distance within about 0.4 Å of the sum of two covalent radii.", "scale": "The calculation gives only differences, so each functional is made to match one measured line of each element, which no shift depends on: Ti 2p3/2 at 453.8 eV from the Fermi level in titanium (as given by the X-Ray Data Booklet), with HSE06 made to match r²SCAN on TiCl4 gas instead; O 1s at 539.9 eV in H2O gas (as given by Ozaki et al., 2016). ", "known_errors": "Our lab check was on OH, water and small molecules on oxides, half of them on TiO₂. r²SCAN missed 14 measured shifts between two lines of one element in one sample by 0.30 eV on average, or 11% of their mean size (HSE06 by 0.31 eV and PBEsol by 0.29 eV), and by 1.1 at most, and had the right sign in 14 of the 14 of 0.2 eV or more. It missed 4 distances between lines of unlike elements by 0.34 eV on average, or 0.16% (HSE06 by 0.26 eV and PBEsol by 0.53 eV), and by 0.5 at most. That met our own marks. A transition metal's own line in a compound is less sure: r²SCAN missed 6 measured shifts of Ti, Cr, Fe and Co between gases by 0.45 eV on average, or 18% (HSE06 by 0.30 eV). The scale of Ti is set in a metallic crystal, and carries over to other materials less well. On such scales r²SCAN's binding energies of gases were off from measurements by -0.1 to +0.1 eV for Sn, -1.2 to -0.3 eV for Ti, -1.1 to -0.3 eV for Cr, +0.3 to +0.4 eV for Fe and +0.2 to +0.9 eV for Co (at most 0.3%), and no other element was tested. A distance between such a line and another element's has that error too, and shifts between like compounds should be surer. On the molecules by which we chose the PAW files, r²SCAN's shifts differed on average from those of all-electron PySCF, whose whole core relaxes, by 0.09 eV for Ti (3%; 3 molecules; 0.10 eV in the final-state part alone) and 0.03 eV for O (2%; 8 molecules; 0.05 eV in the final-state part alone). In tests on a few insulators and semiconductors, a line moved by 0.03 eV on average and 0.16 at most with the holes twice as far apart, at the same coverage (21 holes, in PBEsol); by 0.03 eV on average and 0.10 at most with a thicker slab (9 holes, in PBEsol); by 0.01 eV on average and 0.08 at most with a finer k-mesh (15 holes, in PBEsol); by 0.03 eV on average and 0.13 at most with a cutoff of 600 eV and exact projectors (9 holes, in r²SCAN). Between our thin slabs of one compound, the distance of the substrate's own lines from each other varies by up to about 0.4 eV (0.7 in SrTiO₃). No shift of a surface species from a free molecule was checked against measurements, and such a one also has the error of the face's vacuum level. The lines are for this coverage, and include the field of the species in the other cells. In three PBEsol tests outside metals, a quarter of the coverage moved a line by 0.14 to 0.37 eV, or 14 to 27% of the species' change to the vacuum level. A line also depends on its structure: bonds 0.02 Å shorter moved one molecule's Hf 4f by 0.22 eV.", "substrate": {"about": "Its own lines are of a hole on one atom near the clean slab's middle, which is only 4 Å under its outermost atoms, moved by their initial-state shifts to the mean of that element's atoms there.", "binding_energy_eV": {"Ti 2p3/2": {"r²SCAN": 463.75, "HSE06": 464.07, "PBEsol": 463.3}, "O 1s": {"r²SCAN": 536.06, "HSE06": 536.14, "PBEsol": 536.12}}, "standard_deviation_of_those_atoms'_levels_in_r²SCAN_eV": {"Ti": 0.2, "O": 0.26}, "electronic_permittivity_in_the_slab's_middle_in_r²SCAN": 6.2, "change_of_the_vacuum_level_from_the_clean_face's_in_r²SCAN_eV": -0.15}, "lines": [{"line": "Ti 2p3/2", "atom": "Ti1", "which_is": "surface Ti bonded to H and 5 O", "atoms_like_it_with_itself": 1, "bond_lengths_ang": {"H": [1.71], "O": [1.94, 1.94, 1.96, 1.96, 2.22]}, "height_over_the_clean_face's_outermost_heavy_atom_ang": -1.0, "doubt": "Its energy was slow to settle, probably as electrons drifted into a level that the hole pulls down. So every functional's value may include some or all of that transfer, and a measured line may be split, or lie higher. ", "binding_energy_eV": {"r²SCAN": 463.49, "HSE06": 463.62, "PBEsol": 463.06}, "shifts": [{"from": "the substrate's own line", "eV": {"r²SCAN": -0.25, "HSE06": -0.45, "PBEsol": -0.24}, "initial-state_part_in_r²SCAN_eV": -0.42, "final-state_part_in_r²SCAN_eV": 0.17}], "in_r²SCAN": {"bader_charge_without_and_with_the_hole_e": [2.21, 1.97], "correction_for_the_hole's_images_already_included_eV": 2.49}}, {"line": "O 1s", "atom": "O2", "which_is": "surface O bonded to H and 2 Ti", "atoms_like_it_with_itself": 1, "bond_lengths_ang": {"H": [0.97], "Ti": [2.01, 2.01]}, "height_over_the_clean_face's_outermost_heavy_atom_ang": 0.0, "binding_energy_eV": {"r²SCAN": 537.21, "HSE06": 537.32, "PBEsol": 537.16}, "shifts": [{"from": "the substrate's own line", "eV": {"r²SCAN": 1.15, "HSE06": 1.17, "PBEsol": 1.04}, "initial-state_part_in_r²SCAN_eV": -0.06, "final-state_part_in_r²SCAN_eV": 1.21}], "in_r²SCAN": {"bader_charge_without_and_with_the_hole_e": [-1.27, -0.8], "correction_for_the_hole's_images_already_included_eV": 2.59}}], "agreement_of_the_functionals": {"shifts_whose_sign_they_agree_on": 2, "shifts_whose_sign_they_disagree_on": 0, "their_mean_span": "0.17 eV, or 24% of the shifts' mean size"}, "clean_face's_top_atoms'_binding_energies_in_r²SCAN_eV": ["O bonded to 2 Ti, 0.0 Å deep: 535.33", "Ti bonded to 6 O, 1.1 Å deep: 463.20", "O bonded to 3 Ti, 1.1 Å deep: 536.12", "Ti bonded to 5 O, 1.4 Å deep: 463.79", "O bonded to 3 Ti, 2.6 Å deep: 535.43"], "structure": {"about": "In Å, with z along the outward normal. The atoms with lines are numbered, and the rest of the species and the slab's nearest atoms follow.", "cell_ang": [[10.972, 0.0, 0.0], [3.312, 10.46, 0.0], [0.0, 0.0, 21.0]], "atoms": ["Ti1 0.00 0.00 0.00", "O2 1.89 -2.58 1.09", "H 1.49 -2.03 1.78", "H 0.13 -0.18 1.70", "O -1.93 0.10 -0.06", "O 0.49 1.87 -0.06", "O 1.95 -0.12 -0.13", "O -0.48 -1.90 -0.13", "Ti 3.20 -1.68 -0.14", "Ti 0.63 -3.56 -0.14", "O 0.00 0.00 -2.22", "O 1.94 -2.65 -1.51", "O 4.28 -3.37 -0.07", "O 1.91 -5.10 -0.07", "O 4.29 -0.87 1.02", "O -0.47 -4.35 1.02", "Ti -2.37 -1.74 -0.40", "Ti 2.37 1.74 -0.40", "O -1.92 2.61 1.05", "Ti -3.10 1.76 -0.02", "Ti -0.74 3.49 -0.02", "O -1.92 2.62 -1.49", "Ti 3.82 -5.21 -0.40"]}, "run_times": ["the ground state of a slab in VASP, in PBEsol and then r²SCAN, with its answer to a field (128 atoms): 922 s on 16 vCPUs (Intel Xeon).", "the ground state of a slab in VASP, in PBEsol and then r²SCAN and then HSE06 (128 atoms): 2,966 s on 16 vCPUs (Intel Xeon).", "a core hole of a slab in VASP, in PBEsol and then r²SCAN, 2 runs (128 atoms): 527 to 777 s each on 16 vCPUs (AMD EPYC, Intel Xeon).", "a core hole of a slab in VASP, in PBEsol and then r²SCAN and then HSE06, 2 runs (128 atoms): 1,769 to 2,004 s each on 16 vCPUs (AMD EPYC, Intel Xeon)."]}